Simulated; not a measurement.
{"formula": "NaLiPb2Cl6", "space_group": "R3", "property": "relaxed structure and formation energy", "method": {"name": "r²SCAN+rVV10", "program": "dft"}, "notes": ["A learned potential took the relaxation's first steps, and DFT finished it. No distortion of lower symmetry was looked for, except any that an order of spins or orbitals brings, so the crystal may be unstable against one.", "The values with spin–orbit coupling rest on a further run, with no atom moved. All the others leave it out. In our tests on four compounds of Pb, formation energies lay 0.12 eV per atom below measured enthalpies on average without the coupling, and 0.03 below with it.", "The hull is built from a list of measured and predicted phases of these elements, in the same method. Most of those were relaxed by a learned potential and then loosely by DFT, which in a few left the potential's cell as it was.", "Without spin–orbit coupling, which lowers free atoms of Tl, Pb, Bi and Po, the cohesive energy is too high.", "A label such as Pb1 counts that element's sites, in the structure's order.", "The formation energy is relative to bcc Na, bcc Li, fcc Pb and Cl₂ molecules.", "Our list of phases has no other structure of this formula, so none was compared.", "Without spin–orbit coupling, the gap in r²SCAN+rVV10 of a halide of Tl or Pb is typically about 10% too narrow.", "With spin–orbit coupling a gap in r²SCAN+rVV10 is usually too narrow, so it needn't be nearer the real one than the gap without."], "structure": {"cell": {"a": 7.042, "c": 17.984}, "sites": [["Na", "3a", 0, 0, 0], ["Li", "3a", 0, 0, 0.4989], ["Pb", "3a", 0, 0, 0.2933], ["Pb", "3a", 0, 0, 0.795], ["Cl", "9b", 0.0612, 0.3373, 0.5685], ["Cl", "9b", 0.0694, 0.7083, 0.0722]], "relaxed_in": "r²SCAN+rVV10", "before_relaxation": {"source": "a calculated one from the Alexandria database", "space_group": "R3", "cell": {"a": 7.13, "c": 18.918}, "sites": [["Na", "3a", 0, 0, 0], ["Li", "3a", 0, 0, 0.4986], ["Pb", "3a", 0, 0, 0.2986], ["Pb", "3a", 0, 0, 0.8004], ["Cl", "9b", 0.0495, 0.3375, 0.5663], ["Cl", "9b", 0.0585, 0.6949, 0.0705]]}}, "values": {"formation_energy_eV_per_atom": -1.688, "energy_above_hull_meV_per_atom": 44, "cohesive_energy_eV_per_atom": 3.37, "band_gap_eV": 4.35, "gap_is_direct": false, "least_direct_gap_eV": 4.58, "density_g_per_cm3": 4.24, "volume_Å3_per_atom": 25.75, "magnetic_order": "none", "formation_energy_with_spin_orbit_eV_per_atom": -1.626, "band_gap_with_spin_orbit_eV": 3.5, "least_direct_gap_with_spin_orbit_eV": 3.61, "dimensions_of_bonding": 3, "is_polar": true, "nearest_neighbours_Å": {"Li–Cl": 2.52, "Na–Cl": 2.67, "Pb–Cl": 2.86}, "neighbours": {"Na": "6 Cl (3 at 2.67 and 3 at 2.78 Å) [NaCl₆ octahedron, angles 84 to 98°]", "Li": "6 Cl (3 at 2.52 and 3 at 2.63 Å) [LiCl₆ octahedron, angles 84 to 98°]", "Pb1": "6 Cl (3 at 2.86 and 3 at 2.96 Å) [PbCl₆ octahedron, angles 76 to 108°]", "Pb2": "6 Cl (3 at 2.88 and 3 at 2.92 Å) [PbCl₆ octahedron, angles 76 to 109°]", "Cl1": "1 Li at 2.52 Å, 1 Na at 2.78 Å and 2 Pb at 2.88 and 2.96 Å", "Cl2": "1 Li at 2.63 Å, 1 Na at 2.67 Å and 2 Pb at 2.86 and 2.92 Å"}, "shortest_distances_of_other_pairs_Å": {"Na–Pb": 3.69, "Li–Pb": 3.7}, "lowest_mixture_of_other_formulas": [{"formula": "PbCl2", "space_group": "Pnma", "share_of_atoms": 0.6, "formation_energy_eV_per_atom": -1.464, "structure_is_from": "the Materials Project"}, {"formula": "LiCl", "space_group": "Fm-3m", "share_of_atoms": 0.2, "formation_energy_eV_per_atom": -2.126, "structure_is_from": "the Materials Project"}, {"formula": "NaCl", "space_group": "Fm-3m", "share_of_atoms": 0.2, "formation_energy_eV_per_atom": -2.147, "structure_is_from": "the Materials Project"}], "energy_above_that_mixture_meV_per_atom": 44}, "notes_on_the_results": {"notes": ["Through its 6 Cl, Na shares a face with 1 Pb, edges with 3 Pb, and corners with 6 Li and 3 Pb. Through its 6 Cl, Li shares a face with 1 Pb, edges with 3 Pb, and corners with 6 Na and 3 Pb. Through its 6 Cl, Pb1 shares a face with 1 Li, edges with 3 Na, and corners with 3 Li and 6 Pb (Pb–Cl–Pb 119 to 123°). Through its 6 Cl, Pb2 shares a face with 1 Na, edges with 3 Li, and corners with 3 Na and 6 Pb (Pb–Cl–Pb 119 to 123°).", "No moments survive from a start with parallel spins.", "The band gap is indirect, from Γ to a point near k = (0.54, −0.37, 0.99). The least direct gap lies at a point near k = (0, 0, 1.33). Here k is in the reciprocal axes of the conventional cell."], "on_the_method": {"known_error": "On compounds with a large volume per atom in our tests, it missed measured formation enthalpies by 0.06 eV per atom and volumes by 1.7% on average. Its competing phases and elements may have used any of our builds. Put on one zero, their energies agreed within 0.13 meV per atom in nine of ten, but about one magnetic run in fifty ended in another state."}}, "run_times": {"relaxation_and_ground_state": ["The learned potential PET-MAD, first guess at the structure, which DFT may not use (10 atoms): 13 s on 4 vCPUs (Intel Xeon).", "r²SCAN+rVV10 single point, 3 runs (10 atoms): from 4 s (3×3×3 k-mesh) to 28 s (50 k-points, spin-polarised) on 4 vCPUs, summing to 41 s.", "r²SCAN+rVV10 relaxation (10 atoms, 50 k-points, 6 steps): 6 s on 16 vCPUs (AMD EPYC).", "r²SCAN+rVV10 single point with band energies, 3 runs (10 atoms, 50 k-points): from 9 s (bands at 41 k-points) to 33 s (bands at 37 k-points) on 4 vCPUs, summing to 51 s.", "r²SCAN+rVV10+SOC single point with band energies, 2 runs (10 atoms, 3×3×3 k-mesh): 7 s (bands at 11 k-points) and 10 s (with a search for the band edges over many further k-points) on 16 vCPUs (Intel Xeon).", "Together these used 13 vCPU-minutes."]}}